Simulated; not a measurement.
{"series": "Core levels after adsorption of the fluorocarbons on bare α-Al₂O₃(0001)", "what_changes": "the carbon frame", "about": "These values are gathered from the members' own records, and the series may have further members that aren't given here. A pair of members is compared in the methods that have both. The methods disagree on it if two put it in opposite orders, each by more than any stated margin, and it's otherwise too close to tell if one is within that margin. Signs are counted likewise. A percentage is null where the mean size is within the margin. Agreement between methods doesn't show that they're right.", "quantities": [{"quantity": "F 1s binding energy from the clean face's vacuum level, in eV", "methods_and_checks": ["Plane-wave PAW DFT in VASP 6.6.1, as the difference of total energies with and without a core hole, corrected on a surface for the hole's periodic images. Each functional takes the same structure, which r²SCAN+rVV10 in our DFT code relaxed, mostly from a learned potential's proposal. Each element's binding energies are tied to one measured line, so the functionals' agreement on their size shows little, and it's their changes between members that test them. The runs have a frozen core, and on our test molecules r²SCAN's 2p shifts of Al, Si, P and S were on average 6 to 7% larger than all-electron PySCF's, by up to 0.6 eV, and some metals' were off by as large a share or more. A small shift whose initial- and final-state parts nearly cancel can be off by a larger one. A member with unlike atoms of an element gives the sort that its note names. Unless the quantity names an element, that atom can be of another element from one member to the next, as the one that binds comes first. Outside metals each face has its own zero, its vacuum level, so a change of binding energy between faces includes that of their potentials, and spectra wouldn't show it as it stands. Members can differ in their site and coverage, and their own records have the known errors."], "members": [{"member": "CF4", "note": "1s of F in CF4, bonded to C, and to Al of the surface; its sort is unchecked against measurements", "r²SCAN": 695.23, "HSE06": 695.23, "PBEsol": 695.08}, {"member": "C4F6", "note": "1s of F in C4F6, bonded to C, and to Al of the surface; its sort is unchecked against measurements", "r²SCAN": 693.32, "HSE06": 693.37, "PBEsol": 693.28}, {"member": "C4F8", "note": "1s of F in C4F8, bonded to C, and to Al of the surface; its own record has a doubt; its sort is unchecked against measurements. Its energy was slow to settle, probably as electrons drifted into a level that the hole pulls down, so every functional's value may include some or all of that transfer.", "HSE06": 694.97, "PBEsol": 694.8}]}, {"quantity": "shift of the named atom's line from the free molecule's, in eV", "methods_and_checks": ["Plane-wave PAW DFT in VASP 6.6.1, as the difference of total energies with and without a core hole, corrected on a surface for the hole's periodic images. Each functional takes the same structure, which r²SCAN+rVV10 in our DFT code relaxed, mostly from a learned potential's proposal. Each element's binding energies are tied to one measured line, so the functionals' agreement on their size shows little, and it's their changes between members that test them. The runs have a frozen core, and on our test molecules r²SCAN's 2p shifts of Al, Si, P and S were on average 6 to 7% larger than all-electron PySCF's, by up to 0.6 eV, and some metals' were off by as large a share or more. A small shift whose initial- and final-state parts nearly cancel can be off by a larger one. A member with unlike atoms of an element gives the sort that its note names. Unless the quantity names an element, that atom can be of another element from one member to the next, as the one that binds comes first. Outside metals each face has its own zero, its vacuum level, so a change of binding energy between faces includes that of their potentials, and spectra wouldn't show it as it stands. Members can differ in their site and coverage, and their own records have the known errors."], "members": [{"member": "CF4", "note": "1s of F in CF4, bonded to C, and to Al of the surface; counted from free CF4's F bonded to C; its sort is unchecked against measurements", "r²SCAN": -0.16, "HSE06": -0.19, "PBEsol": -0.25}, {"member": "C4F6", "note": "1s of F in C4F6, bonded to C, and to Al of the surface; counted from free C4F6's F bonded to C (the one at 693.71 eV in r²SCAN, 1.35 Å from its heavy neighbour); its sort is unchecked against measurements", "r²SCAN": -0.39, "HSE06": -0.4, "PBEsol": -0.42}, {"member": "C4F8", "note": "1s of F in C4F8, bonded to C, and to Al of the surface; counted from free C4F8's F bonded to C; its own record has a doubt; its sort is unchecked against measurements. Its energy was slow to settle, probably as electrons drifted into a level that the hole pulls down, so every functional's value may include some or all of that transfer.", "HSE06": 0.21, "PBEsol": 0.12}]}, {"quantity": "C 1s binding energy from the clean face's vacuum level, in eV", "methods_and_checks": ["Plane-wave PAW DFT in VASP 6.6.1, as the difference of total energies with and without a core hole, corrected on a surface for the hole's periodic images. Each functional takes the same structure, which r²SCAN+rVV10 in our DFT code relaxed, mostly from a learned potential's proposal. Each element's binding energies are tied to one measured line, so the functionals' agreement on their size shows little, and it's their changes between members that test them. The runs have a frozen core, and on our test molecules r²SCAN's 2p shifts of Al, Si, P and S were on average 6 to 7% larger than all-electron PySCF's, by up to 0.6 eV, and some metals' were off by as large a share or more. A small shift whose initial- and final-state parts nearly cancel can be off by a larger one. A member with unlike atoms of an element gives the sort that its note names. Unless the quantity names an element, that atom can be of another element from one member to the next, as the one that binds comes first. Outside metals each face has its own zero, its vacuum level, so a change of binding energy between faces includes that of their potentials, and spectra wouldn't show it as it stands. Members can differ in their site and coverage, and their own records have the known errors."], "members": [{"member": "CF4", "note": "1s of C in CF4, bonded to 4 F; its own record has a doubt; its sort is unchecked against measurements. Its energy was slow to settle, probably as electrons drifted into a level that the hole pulls down, so every functional's value may include some or all of that transfer. Its values, but for PBEsol's, are from a second start, which stops sooner, with less transfer of electrons, and where a transfer is real the first may be the better.", "HSE06": 301.85, "PBEsol": 301.07}, {"member": "C4F6", "note": "1s of C in C4F6, bonded to 2 F and C, and to O of the surface; its sort is unchecked against measurements", "r²SCAN": 296.72, "HSE06": 296.94, "PBEsol": 296.5}, {"member": "C4F8", "note": "1s of C in C4F8, bonded to 2 F and 2 C; its own record has a doubt; its sort is unchecked against measurements. Its energy was slow to settle, probably as electrons drifted into a level that the hole pulls down, so every functional's value may include some or all of that transfer. Its values, but for PBEsol's, are from a second start, which stops sooner, with less transfer of electrons, and where a transfer is real the first may be the better.", "HSE06": 297.3, "PBEsol": 296.83}]}, {"quantity": "shift from the substrate's own line, of a surface atom that the species has changed, in eV", "methods_and_checks": ["Plane-wave PAW DFT in VASP 6.6.1, as the difference of total energies with and without a core hole, corrected on a surface for the hole's periodic images. Each functional takes the same structure, which r²SCAN+rVV10 in our DFT code relaxed, mostly from a learned potential's proposal. Each element's binding energies are tied to one measured line, so the functionals' agreement on their size shows little, and it's their changes between members that test them. The runs have a frozen core, and on our test molecules r²SCAN's 2p shifts of Al, Si, P and S were on average 6 to 7% larger than all-electron PySCF's, by up to 0.6 eV, and some metals' were off by as large a share or more. A small shift whose initial- and final-state parts nearly cancel can be off by a larger one. A member with unlike atoms of an element gives the sort that its note names. Unless the quantity names an element, that atom can be of another element from one member to the next, as the one that binds comes first. Outside metals each face has its own zero, its vacuum level, so a change of binding energy between faces includes that of their potentials, and spectra wouldn't show it as it stands. Members can differ in their site and coverage, and their own records have the known errors."], "members": [{"member": "CF4", "note": "2p3/2 of surface Al bonded to 3 O, and to F of the species; its sort is unchecked against measurements", "r²SCAN": 0.4, "HSE06": 0.48, "PBEsol": 0.48}, {"member": "C4F6", "note": "1s of surface O bonded to 2 Al, and to C of the species; its sort is unchecked against measurements", "r²SCAN": 2.57, "HSE06": 2.65, "PBEsol": 2.48}, {"member": "C4F8", "note": "2p3/2 of surface Al bonded to 3 O, and to F of the species; its sort is unchecked against measurements", "r²SCAN": 0.38, "HSE06": 0.47, "PBEsol": 0.46}], "agreement": {"margin": 0.1, "all methods": {"on_each_member's_sign": {"agree": 3, "disagree": 0}, "on_each_pair's_order": {"agree": 2, "disagree": 0, "too_close_to_tell": 1}}, "HSE06 against r²SCAN": {"on_each_member's_sign": {"agree": 3, "disagree": 0}, "on_each_pair's_order": {"agree": 2, "disagree": 0, "too_close_to_tell": 1}, "mean_difference": 0.0833, "mean_absolute_difference_as_percent_of_the_mean_size": 7.5, "mean_absolute_difference_in_changes_between_members_as_percent_of_their_mean_size": 0.5}, "PBEsol against r²SCAN": {"on_each_member's_sign": {"agree": 3, "disagree": 0}, "on_each_pair's_order": {"agree": 2, "disagree": 0, "too_close_to_tell": 1}, "mean_difference": 0.0233, "mean_absolute_difference_as_percent_of_the_mean_size": 7.5, "mean_absolute_difference_in_changes_between_members_as_percent_of_their_mean_size": 7.8}}}]}